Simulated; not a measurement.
{"formula": "BeGeN2", "space_group": "I-42d", "property": "point defect", "of": {"defect": "O on N's site"}, "method": {"name": "HSE06 supercell at one k-point, with the atoms held where r²SCAN left them after a search in PBEsol, and corrected for its size", "program": "VASP 6.6.1, with our DFT code for the band gap and the permittivities, and pydefect 0.10.1 for the correction"}, "notes": ["Charges from +1 to −1 were calculated, in a supercell of 96 atoms whose images lie 9.8 Å apart. There, at one mean-value k-point, away from Γ, VASP relaxed eleven defect structures with PBEsol, and then, with r²SCAN, the best at each charge that the defect held. A relaxation stops, often at its first step in the second functional, once it is predicted to gain under 4 meV more in the first or 8 meV in the second, and that gain is counted. One that runs out of steps may have up to 50 meV left. The size correction (after Kumagai and Oba) uses a static permittivity of 8.9 to 9.5 by axis.", "Only the nearest neighbours are listed, so longer bonds may be left out.", "The remaining notes are on the crystal's structure and ground state.", "The gap in r²SCAN is typically 20 to 30% too narrow, by our tests."], "caution": "Some of these results are doubtful; see the notes after them.", "values": {"host_band_gap_eV": 4.46, "stable_charges": null, "transition_levels": [{"charges": "+1/-1", "above_valence_band_eV": null, "below_conduction_band_eV": null}]}, "structure": {"cell": {"a": 4.177, "c": 8.429}, "sites": [["Be", "4a", 0, 0, 0], ["Ge", "4b", 0, 0, 0.5], ["N", "8d", 0.2321, 0.25, 0.125]], "relaxed_in": "r²SCAN", "starting_structure": "a calculated one from the Alexandria database"}, "ground_state": {"method": "r²SCAN", "program": "our DFT code", "energy_above_hull_meV_per_atom": 0, "magnetic_order": "none"}, "notes_on_the_results": {"notes": ["VASP then ran HSE06 on four of the defect's structures and on the perfect cell, with the atoms held. Those are the states that were stable in r²SCAN or might become so, and the hybrid hasn't tested any other charge. The valence-band top is the perfect cell's highest level, moved by r²SCAN's step from its k-point to the true top, and the gap of 4.5 eV is HSE06's by our DFT code.", "As the Fermi level rises through the gap, the defect's charge seems to go from +1 to −1. (+1/−1) isn't settled: at a charge of 0, the study in r²SCAN, with self-interaction taken out, traps its electron, and the hybrid binds it less than that study does, and by under 0.6 eV if at all, on a structure from that study. Whatever that state's energy, the charges +1 and −1 cross 3.63 eV above the valence-band top and 0.83 eV below the conduction-band bottom, so the donor level is at least that deep. The charge of −1 may not be stable at all, since the state at a charge of 0 may lie lower.", "Counting from the valence-band top, the study from r²SCAN's energies, in the same gap, has (+1/0) at 3.48 eV; (0/−1) unsettled at 3.77 eV. That study's energy at a charge of 0 isn't plain r²SCAN's, whose self-interaction tends to spread a carrier. The trapped electron's energy is taken from its orbital, as calculated in the same structure without that carrier. Not all of that study's levels are settled.", "At a charge of +1, it has 2 Be at 1.85 Å and 2 Ge at 1.93 Å, where N had 2 Be at 1.77 Å and 2 Ge at 1.86 Å. At a charge of −1, it has 2 Be at 1.58 Å, where N had 2 Be at 1.77 Å and 2 Ge at 1.86 Å (of which 2 Ge are now 2.19 Å away), and lies 0.6 Å off the site.", "With self-interaction taken out, the study in r²SCAN traps an electron 0.98 eV from the conduction-band bottom, at a charge of 0. Methods can differ by half an eV or more on such a carrier, even on one structure.", "These further numbers aren't settled. A state at a charge of 0 isn't counted, since a carrier is bound less than in r²SCAN with its self-interaction taken out. If it is counted, then by HSE06's own states, at +1, 0 and −1, the metastable (+1/0) lies 0.47 eV below the conduction-band bottom.", "HSE06 often makes so wide a gap too narrow, by a few tenths of an eV or, in the widest, by over 2 eV, so levels may lie further from one edge or both than is given, and one just inside the true gap may be missed.", "Another form of this crystal is 3 meV per atom lower, so this one may be unstable to a distortion that this supercell can't hold."], "on_the_method": {"known_error": "Twenty donors' levels were 0.13 eV from measured ones on average, but the eight deeper than 0.1 eV were 0.3 off and the worst 1.2."}}, "run_times": {"this_property": ["Our DFT code, r²SCAN single point (8 atoms, 128 k-points): 6 s on 4 vCPUs (AMD EPYC).", "Our DFT code, HSE06 single point with band energies (8 atoms, 75 k-points, bands at 1 k-point): 10 s on 16 vCPUs (AMD EPYC).", "Our DFT code, r²SCAN single point with band energies (8 atoms, 245 k-points, bands at 4 k-points): 4 s on 4 vCPUs (AMD EPYC).", "Our DFT code, r²SCAN DFPT Γ-point phonons, permittivity and Born charges with their ground state (8 atoms, 128 k-points, further k-points of its own for the field's response): 21 s on 4 vCPUs (AMD EPYC).", "pydefect, finite-size charge corrections, 19 runs: 2 to 3 s each on 4 vCPUs (AMD EPYC), summing to 47 s.", "Its runs, timed or not, include those on the perfect crystal, and the semilocal search for the defect's structures."]}}